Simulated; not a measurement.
{"material": "amorphous Al₀.₆Si₀.₄O₁.₇ on InGaP₂", "family": "amorphous insulators on silicon, germanium and other cubic channels", "design": {"channel": "InGaP2", "host": "Al", "guest": "Si", "share": 0.4, "nitrogen": 0}, "what": "one periodic stack of amorphous Al₀.₆Si₀.₄O₁.₇ and InGaP₂(001), with two interfaces", "formula": "Al34Ga24In24O109P40Si23", "method": "A stack is periodic, with two abrupt interfaces on InGaP₂(001), and has no native oxide, interlayer, hydrogen or fixed charge. Both of the channel's faces end in Ga and In. The insulator has just enough extra anions to take the electrons of the faces' cut bonds. The channel is an unstrained, ordered cell of eight atoms, and not a random alloy. The insulator was melted and quenched between the faces by the learned potential PET-MAD, with every mass set to 25 u, under restraints that keep the channel whole, its back bonds free of anions, the anions apart and the film unpolarised. Then r²SCAN relaxed it for up to about eight steps at one k-point, with the channel's inner planes held, and lined up the two sides by the potentials at their atoms. The insulator's edges are medians over 6 cells of the glass alone, which PET-MAD quenched and r²SCAN relaxed. They are from PBE0 with 1/ε∞ of exact exchange, in one snapshot of PET-MAD's zero-point and 300 K vibrations. The channel's edges are HSE06's at r²SCAN's lattice, with the valence edge raised as spin–orbit coupling raises r²SCAN's. The code is our DFT code, but for the channel's lattice and spin–orbit shift and the glass's ε∞, which are VASP's.", "check_against_measurements": {"summary": "This method failed its check, against internal photoemission from one group on 12 channels and photoemission from seven groups on silicon. Between channels, a change in the insulator's conduction edge over the channel's valence edge was 0.68 eV off (root mean square), where 0.5 was allowed and predicting no change gives 0.70. A change of insulator was 0.69 eV off for electrons, against 0.64, and 0.87 for holes, against 0.92. Without silica, both were about twice as far off as predicting no change. Against internal photoemission, the conduction edges of insulators other than silica lay 0.5 eV too low on silicon, on average, and 0.5 eV too high on germanium. Barriers for holes were 0.7 eV too high on average, and Al₂O₃'s and HfO₂'s on silicon 0.9 to 2.3 eV too high. Nine of the alloy channels weren't compared, SiGe among them. The channel's gap, which the barrier for electrons subtracts, is unchecked, as are the density, the permittivity and the bonds.", "properties": {}}, "caveats": ["The potential feels no long-range field, and it sets where the ions near the interface end up, and so the interface's dipole. Melting eight pairs again in r²SCAN moved their mean barriers by up to 0.7 eV, and the standard errors leave that out.", "A stack has a gap if r²SCAN gives it over 0.3 eV at its one k-point. The others are averaged in, and the mean is unsound if they are the majority.", "By our own rule, a cell is partly crystallised if its cations' strongest Bragg peak is over half a perfect crystal's. Glassy ones have 0.15 to 0.4 of it, and some lie between.", "The hybrid's gaps of these glasses can miss those of real films by about 2 eV either way. Silica's is 9.9 eV against a measured 8.9 (Afanas'ev and Stesmans, 2000)."], "this_stack": {"electron_barrier_ev": 3.165, "hole_barrier_ev": 3.235, "r2scan_gap_at_one_k_point_ev": 1.891}, "mean_of_all_stacks": {"electron_barrier_ev": 2.999, "hole_barrier_ev": 3.4, "percent_with_a_gap": 100.0}, "partly_crystallised": false, "strongest_bragg_peak_of_the_cations": 0.189, "mean_atom_of_the_channel_faces": {"bonds_to_insulator_anions": 2.312, "bonds_to_insulator_cations": 0.25, "bonds_along_the_face": 0.0, "share_with_under_four_bonds": 0.0}, "largest_force_left_ev_angstrom": 0.064, "quench_ps": 13.8, "structure_from_learned_potential": {"lattice_angstrom": [[11.355, 0.0, 0.0], [0.0, 11.355, 0.0], [0.0, 0.0, 32.937]], "sites_fractional": [["Ga", 0.9828, 0.983, 0.4229], ["In", 0.2875, 0.2751, 0.4447], ["Ga", 0.0226, 0.5217, 0.4303], ["In", 0.2863, 0.7847, 0.4334], ["Ga", 0.4807, 0.986, 0.436], ["In", 0.7258, 0.1942, 0.4345], ["Ga", 0.4926, 0.5208, 0.4313], ["In", 0.7634, 0.7723, 0.4203], ["P", 0.1261, 0.3705, 0.3942], ["P", 0.3888, 0.135, 0.3933], ["P", 0.1191, 0.8708, 0.387], ["P", 0.3862, 0.6366, 0.3852], ["P", 0.617, 0.3723, 0.3976], ["P", 0.8855, 0.1304, 0.3851], ["P", 0.6073, 0.8803, 0.3819], ["P", 0.8894, 0.6229, 0.3872], ["Ga", 0.0067, 0.2568, 0.3457], ["In", 0.2526, 0.0076, 0.3468], ["Ga", 0.0032, 0.7501, 0.3439], ["In", 0.2497, 0.4994, 0.3465], ["Ga", 0.5016, 0.2529, 0.3472], ["In", 0.7501, 0.001, 0.3425], ["Ga", 0.5029, 0.7519, 0.3419], ["In", 0.7476, 0.4949, 0.347], ["P", 0.1144, 0.125, 0.3016], ["P", 0.3856, 0.375, 0.3016], ["P", 0.1144, 0.625, 0.3016], ["P", 0.3856, 0.875, 0.3016], ["P", 0.6144, 0.125, 0.3016], ["P", 0.8856, 0.375, 0.3016], ["P", 0.6144, 0.625, 0.3016], ["P", 0.8856, 0.875, 0.3016], ["Ga", 0.0, 0.0, 0.2586], ["In", 0.25, 0.25, 0.2586], ["Ga", 0.0, 0.5, 0.2586], ["In", 0.25, 0.75, 0.2586], ["Ga", 0.5, 0.0, 0.2586], ["In", 0.75, 0.25, 0.2586], ["Ga", 0.5, 0.5, 0.2586], ["In", 0.75, 0.75, 0.2586], ["P", 0.1144, 0.375, 0.2155], ["P", 0.3856, 0.125, 0.2155], ["P", 0.1144, 0.875, 0.2155], ["P", 0.3856, 0.625, 0.2155], ["P", 0.6144, 0.375, 0.2155], ["P", 0.8856, 0.125, 0.2155], ["P", 0.6144, 0.875, 0.2155], ["P", 0.8856, 0.625, 0.2155], ["Ga", 0.0, 0.25, 0.1724], ["In", 0.25, 0.0, 0.1724], ["Ga", 0.0, 0.75, 0.1724], ["In", 0.25, 0.5, 0.1724], ["Ga", 0.5, 0.25, 0.1724], ["In", 0.75, 0.0, 0.1724], ["Ga", 0.5, 0.75, 0.1724], ["In", 0.75, 0.5, 0.1724], ["P", 0.1144, 0.125, 0.1293], ["P", 0.3856, 0.375, 0.1293], ["P", 0.1144, 0.625, 0.1293], ["P", 0.3856, 0.875, 0.1293], ["P", 0.6144, 0.125, 0.1293], ["P", 0.8856, 0.375, 0.1293], ["P", 0.6144, 0.625, 0.1293], ["P", 0.8856, 0.875, 0.1293], ["Ga", 0.9984, 0.9978, 0.0844], ["In", 0.2493, 0.2483, 0.0869], ["Ga", 0.997, 0.4969, 0.0851], ["In", 0.2483, 0.7541, 0.0864], ["Ga", 0.5095, 0.9907, 0.0889], ["In", 0.7611, 0.2463, 0.0852], ["Ga", 0.5027, 0.5015, 0.0897], ["In", 0.7599, 0.7467, 0.0831], ["P", 0.1136, 0.372, 0.0426], ["P", 0.3864, 0.1083, 0.0511], ["P", 0.1195, 0.8688, 0.037], ["P", 0.3986, 0.6345, 0.0475], ["P", 0.6241, 0.3891, 0.0491], ["P", 0.8903, 0.1189, 0.0399], ["P", 0.6311, 0.8881, 0.0419], ["P", 0.8887, 0.6129, 0.0363], ["Ga", 0.0352, 0.2177, 0.9996], ["In", 0.2655, 0.9994, 0.9996], ["Ga", 0.0467, 0.7048, 0.9982], ["In", 0.2714, 0.4948, 0.0119], ["Ga", 0.5084, 0.243, 0.0204], ["In", 0.7304, 0.0299, 0.9894], ["Ga", 0.51, 0.7614, 0.0046], ["In", 0.7141, 0.5153, 0.9923], ["Si", 0.042, 0.4822, 0.5207], ["O", 0.2346, 0.6501, 0.8832], ["O", 0.2023, 0.4502, 0.6785], ["O", 0.3873, 0.8324, 0.8944], ["Al", 0.783, 0.2503, 0.8501], ["O", 0.2347, 0.0216, 0.5417], ["O", 0.3661, 0.8007, 0.6611], ["O", 0.6258, 0.0471, 0.4559], ["Al", 0.4517, 0.5295, 0.5882], ["O", 0.483, 0.7836, 0.7349], ["O", 0.8602, 0.9415, 0.606], ["O", 0.524, 0.2481, 0.779], ["O", 0.5666, 0.0174, 0.7682], ["Al", 0.5727, 0.0853, 0.8726], ["O", 0.7643, 0.7721, 0.8216], ["Si", 0.2686, 0.7891, 0.8714], ["Al", 0.022, 0.281, 0.5693], ["O", 0.2918, 0.4022, 0.7538], ["O", 0.5984, 0.1703, 0.9823], ["O", 0.3279, 0.008, 0.6135], ["O", 0.9773, 0.6013, 0.8739], ["Al", 0.7174, 0.9339, 0.6244], ["O", 0.2827, 0.6651, 0.4962], ["O", 0.4481, 0.4081, 0.6262], ["O", 0.9907, 0.4863, 0.6502], ["O", 0.0277, 0.3835, 0.7505], ["O", 0.1626, 0.8519, 0.8947], ["O", 0.8518, 0.3437, 0.808], ["O", 0.7869, 0.6133, 0.9248], ["Al", 0.4757, 0.9511, 0.7339], ["O", 0.9765, 0.2481, 0.9473], ["O", 0.2779, 0.8001, 0.8235], ["Si", 0.9611, 0.1085, 0.5028], ["Si", 0.3734, 0.7217, 0.7057], ["O", 0.3872, 0.3371, 0.9977], ["O", 0.9805, 0.4257, 0.5593], ["Si", 0.9917, 0.3347, 0.7959], ["O", 0.3345, 0.0063, 0.7296], ["O", 0.9736, 0.5009, 0.9451], ["O", 0.3859, 0.4602, 0.5457], ["O", 0.6844, 0.8024, 0.4771], ["O", 0.3019, 0.9722, 0.4559], ["O", 0.0128, 0.2274, 0.519], ["O", 0.2639, 0.7341, 0.7349], ["Al", 0.4068, 0.2248, 0.8108], ["Al", 0.7408, 0.965, 0.4846], ["O", 0.5355, 0.0025, 0.9163], ["Si", 0.5275, 0.6985, 0.777], ["O", 0.5677, 0.6198, 0.5935], ["O", 0.6683, 0.1701, 0.7224], ["Si", 0.8915, 0.8677, 0.9354], ["O", 0.2053, 0.1965, 0.8699], ["O", 0.0553, 0.5925, 0.7187], ["Al", 0.6782, 0.7215, 0.9298], ["O", 0.6968, 0.7962, 0.644], ["Al", 0.2778, 0.3331, 0.5497], ["Si", 0.2142, 0.9619, 0.5885], ["Al", 0.3279, 0.4896, 0.7932], ["O", 0.9718, 0.4632, 0.4783], ["O", 0.4743, 0.026, 0.5313], ["O", 0.695, 0.9602, 0.5361], ["Al", 0.1788, 0.3543, 0.725], ["Al", 0.4415, 0.9355, 0.6396], ["O", 0.9692, 0.7395, 0.9452], ["O", 0.7423, 0.5481, 0.839], ["O", 0.0606, 0.055, 0.4694], ["O", 0.3499, 0.4972, 0.9477], ["O", 0.8718, 0.1228, 0.8652], ["O", 0.1679, 0.6194, 0.973], ["O", 0.7128, 0.0857, 0.6418], ["Al", 0.8081, 0.03, 0.8264], ["O", 0.4023, 0.2364, 0.5768], ["Si", 0.0385, 0.9371, 0.7857], ["O", 0.1317, 0.8349, 0.4945], ["O", 0.0324, 0.437, 0.8285], ["O", 0.1692, 0.1499, 0.9783], ["Si", 0.4191, 0.9317, 0.9279], ["Al", 0.6614, 0.2512, 0.9386], ["O", 0.4467, 0.1316, 0.8494], ["Al", 0.1222, 0.55, 0.852], ["O", 0.8254, 0.3244, 0.6467], ["O", 0.4101, 0.5917, 0.6921], ["O", 0.2015, 0.5819, 0.8065], ["O", 0.8571, 0.9109, 0.4487], ["O", 0.9156, 0.8894, 0.8877], ["O", 0.349, 0.3692, 0.8318], ["O", 0.7605, 0.3667, 0.9593], ["O", 0.2244, 0.8213, 0.5871], ["O", 0.6165, 0.7629, 0.8855], ["O", 0.5233, 0.7988, 0.5322], ["O", 0.9596, 0.0061, 0.5374], ["O", 0.1126, 0.0164, 0.7534], ["Si", 0.4994, 0.2727, 0.6128], ["O", 0.7248, 0.1518, 0.8051], ["Si", 0.8502, 0.4577, 0.66], ["Al", 0.1876, 0.9757, 0.4914], ["Al", 0.2063, 0.1407, 0.9237], ["O", 0.0625, 0.6254, 0.5274], ["O", 0.5596, 0.9322, 0.6003], ["Al", 0.3642, 0.121, 0.5421], ["O", 0.3185, 0.2793, 0.9238], ["O", 0.6734, 0.9671, 0.8487], ["O", 0.0866, 0.01, 0.6033], ["O", 0.5259, 0.9796, 0.6827], ["O", 0.602, 0.661, 0.9719], ["O", 0.4211, 0.8665, 0.9732], ["Al", 0.6032, 0.12, 0.6788], ["Si", 0.0929, 0.5571, 0.6737], ["O", 0.757, 0.8441, 0.949], ["O", 0.9122, 0.171, 0.5922], ["O", 0.371, 0.4406, 0.4581], ["O", 0.0996, 0.9903, 0.8295], ["Al", 0.878, 0.4765, 0.8435], ["O", 0.854, 0.3664, 0.8825], ["Si", 0.2314, 0.0933, 0.7436], ["O", 0.4927, 0.1965, 0.6534], ["O", 0.3091, 0.229, 0.5069], ["Al", 0.3447, 0.4929, 0.6588], ["O", 0.1449, 0.6704, 0.6521], ["O", 0.0449, 0.2102, 0.8031], ["Si", 0.1393, 0.6951, 0.4944], ["O", 0.6322, 0.2708, 0.595], ["O", 0.3085, 0.0238, 0.9359], ["Si", 0.622, 0.1506, 0.7682], ["O", 0.8301, 0.4778, 0.708], ["O", 0.0696, 0.0717, 0.908], ["Si", 0.9275, 0.6136, 0.9204], ["Al", 0.2594, 0.7229, 0.6247], ["Al", 0.0582, 0.9454, 0.8786], ["O", 0.4658, 0.8263, 0.4548], ["Al", 0.7667, 0.2182, 0.6169], ["Al", 0.2022, 0.7286, 0.7835], ["Al", 0.2698, 0.3339, 0.8759], ["O", 0.5384, 0.7984, 0.8117], ["O", 0.9023, 0.9687, 0.7916], ["O", 0.1695, 0.2818, 0.5816], ["O", 0.7742, 0.1321, 0.94], ["O", 0.6563, 0.2177, 0.8823], ["O", 0.5398, 0.3565, 0.9358], ["O", 0.887, 0.5904, 0.7845], ["Si", 0.9525, 0.0272, 0.5865], ["O", 0.434, 0.5983, 0.7855], ["O", 0.185, 0.4367, 0.5147], ["Al", 0.2251, 0.5624, 0.9266], ["O", 0.0664, 0.8004, 0.7832], ["O", 0.6569, 0.6445, 0.7681], ["O", 0.2755, 0.1471, 0.7898], ["Al", 0.1569, 0.1344, 0.825], ["O", 0.7722, 0.5484, 0.6346], ["Al", 0.8947, 0.3718, 0.9337], ["Al", 0.9202, 0.1122, 0.9214], ["Al", 0.9377, 0.522, 0.7404], ["Si", 0.7622, 0.639, 0.8021], ["Si", 0.6459, 0.8242, 0.8434], ["Si", 0.5511, 0.7534, 0.4863], ["Si", 0.408, 0.3638, 0.9496], ["Al", 0.6787, 0.6586, 0.6255], ["O", 0.8274, 0.1127, 0.4844], ["O", 0.5377, 0.614, 0.476], ["O", 0.1963, 0.2044, 0.7162], ["O", 0.1134, 0.6493, 0.4479], ["O", 0.9311, 0.9809, 0.9604], ["O", 0.1773, 0.45, 0.8911], ["Al", 0.319, 0.5162, 0.5014], ["O", 0.3286, 0.588, 0.6145], ["Si", 0.5624, 0.9297, 0.5495]]}, "structure_after_r2scan": {"lattice_angstrom": [[11.355, 0.0, 0.0], [0.0, 11.355, 0.0], [0.0, 0.0, 32.937]], "sites_fractional": [["Ga", 0.9791, 0.9842, 0.4228], ["In", 0.2778, 0.2694, 0.4445], ["Ga", 0.0157, 0.5168, 0.4289], ["In", 0.2816, 0.7876, 0.4351], ["Ga", 0.5064, 0.9782, 0.4264], ["In", 0.7259, 0.1998, 0.4355], ["Ga", 0.4838, 0.519, 0.4318], ["In", 0.7689, 0.7677, 0.4228], ["P", 0.1246, 0.3677, 0.3935], ["P", 0.3859, 0.1262, 0.3944], ["P", 0.1131, 0.8668, 0.3873], ["P", 0.3808, 0.6395, 0.386], ["P", 0.6101, 0.3703, 0.398], ["P", 0.8846, 0.1352, 0.3859], ["P", 0.6193, 0.8702, 0.3788], ["P", 0.8858, 0.6198, 0.3859], ["Ga", 0.0064, 0.2563, 0.3453], ["In", 0.2479, 0.0026, 0.3474], ["Ga", 0.0008, 0.7491, 0.3435], ["In", 0.249, 0.4991, 0.3468], ["Ga", 0.4974, 0.2482, 0.3478], ["In", 0.755, 0.0056, 0.3422], ["Ga", 0.499, 0.748, 0.3415], ["In", 0.742, 0.491, 0.3472], ["P", 0.1144, 0.125, 0.3016], ["P", 0.3856, 0.375, 0.3016], ["P", 0.1144, 0.625, 0.3016], ["P", 0.3856, 0.875, 0.3016], ["P", 0.6144, 0.125, 0.3016], ["P", 0.8856, 0.375, 0.3016], ["P", 0.6144, 0.625, 0.3016], ["P", 0.8856, 0.875, 0.3016], ["Ga", 0.0, 0.0, 0.2586], ["In", 0.25, 0.25, 0.2586], ["Ga", 0.0, 0.5, 0.2586], ["In", 0.25, 0.75, 0.2586], ["Ga", 0.5, 0.0, 0.2586], ["In", 0.75, 0.25, 0.2586], ["Ga", 0.5, 0.5, 0.2586], ["In", 0.75, 0.75, 0.2586], ["P", 0.1144, 0.375, 0.2155], ["P", 0.3856, 0.125, 0.2155], ["P", 0.1144, 0.875, 0.2155], ["P", 0.3856, 0.625, 0.2155], ["P", 0.6144, 0.375, 0.2155], ["P", 0.8856, 0.125, 0.2155], ["P", 0.6144, 0.875, 0.2155], ["P", 0.8856, 0.625, 0.2155], ["Ga", 0.0, 0.25, 0.1724], ["In", 0.25, 0.0, 0.1724], ["Ga", 0.0, 0.75, 0.1724], ["In", 0.25, 0.5, 0.1724], ["Ga", 0.5, 0.25, 0.1724], ["In", 0.75, 0.0, 0.1724], ["Ga", 0.5, 0.75, 0.1724], ["In", 0.75, 0.5, 0.1724], ["P", 0.1144, 0.125, 0.1293], ["P", 0.3856, 0.375, 0.1293], ["P", 0.1144, 0.625, 0.1293], ["P", 0.3856, 0.875, 0.1293], ["P", 0.6144, 0.125, 0.1293], ["P", 0.8856, 0.375, 0.1293], ["P", 0.6144, 0.625, 0.1293], ["P", 0.8856, 0.875, 0.1293], ["Ga", 0.9964, 0.9972, 0.0836], ["In", 0.2455, 0.2512, 0.0864], ["Ga", 0.9937, 0.4978, 0.0844], ["In", 0.2449, 0.7558, 0.0859], ["Ga", 0.5067, 0.992, 0.0882], ["In", 0.7574, 0.2488, 0.085], ["Ga", 0.4999, 0.5032, 0.0893], ["In", 0.7563, 0.7487, 0.0825], ["P", 0.1072, 0.3712, 0.0412], ["P", 0.3786, 0.1066, 0.0505], ["P", 0.1118, 0.866, 0.0358], ["P", 0.3921, 0.6332, 0.0467], ["P", 0.6159, 0.3864, 0.048], ["P", 0.8842, 0.1191, 0.0397], ["P", 0.6242, 0.8868, 0.0405], ["P", 0.8789, 0.6104, 0.0356], ["Ga", 0.0258, 0.2172, 0.9979], ["In", 0.257, 0.9984, 0.9984], ["Ga", 0.0344, 0.7017, 0.9968], ["In", 0.263, 0.4962, 0.01], ["Ga", 0.4972, 0.2423, 0.0186], ["In", 0.7238, 0.0316, 0.9894], ["Ga", 0.4999, 0.7604, 0.0032], ["In", 0.7031, 0.512, 0.9906], ["Si", 0.0228, 0.4749, 0.5183], ["O", 0.2149, 0.6441, 0.8807], ["O", 0.1847, 0.4425, 0.6758], ["O", 0.368, 0.8245, 0.893], ["Al", 0.7641, 0.2427, 0.8483], ["O", 0.2213, 0.0182, 0.5422], ["O", 0.3481, 0.7929, 0.6596], ["O", 0.6304, 0.0478, 0.4539], ["Al", 0.4345, 0.5219, 0.586], ["O", 0.4616, 0.7766, 0.7337], ["O", 0.8487, 0.9374, 0.6052], ["O", 0.5025, 0.2396, 0.7759], ["O", 0.5467, 0.0092, 0.7667], ["Al", 0.5531, 0.0797, 0.8702], ["O", 0.7441, 0.766, 0.8194], ["Si", 0.2504, 0.7825, 0.8691], ["Al", 0.0066, 0.2815, 0.5703], ["O", 0.2672, 0.3955, 0.7519], ["O", 0.5864, 0.1663, 0.9812], ["O", 0.3123, 0.0025, 0.6145], ["O", 0.9581, 0.5945, 0.8726], ["Al", 0.7035, 0.9273, 0.6207], ["O", 0.2654, 0.6632, 0.4964], ["O", 0.4313, 0.4016, 0.6245], ["O", 0.9739, 0.4724, 0.6476], ["O", 0.0044, 0.3787, 0.7476], ["O", 0.1438, 0.8453, 0.8919], ["O", 0.8311, 0.3368, 0.8065], ["O", 0.7693, 0.6052, 0.9237], ["Al", 0.4558, 0.9444, 0.732], ["O", 0.9638, 0.2429, 0.9454], ["O", 0.2597, 0.7945, 0.8211], ["Si", 0.9538, 0.1092, 0.5034], ["Si", 0.3534, 0.7141, 0.7041], ["O", 0.3739, 0.3344, 0.9961], ["O", 0.9578, 0.4212, 0.5568], ["Si", 0.9703, 0.3307, 0.7932], ["O", 0.3152, 0.0011, 0.7273], ["O", 0.9571, 0.4951, 0.9439], ["O", 0.3658, 0.4546, 0.5442], ["O", 0.6804, 0.8032, 0.4771], ["O", 0.2739, 0.9598, 0.4572], ["O", 0.0091, 0.2251, 0.5202], ["O", 0.2427, 0.7274, 0.7328], ["Al", 0.3862, 0.2174, 0.8081], ["Al", 0.7376, 0.9663, 0.4852], ["O", 0.517, 0.9971, 0.9137], ["Si", 0.5055, 0.692, 0.7756], ["O", 0.5536, 0.6085, 0.5879], ["O", 0.6509, 0.1602, 0.7207], ["Si", 0.8713, 0.8607, 0.9337], ["O", 0.1855, 0.1905, 0.8682], ["O", 0.0369, 0.5853, 0.7149], ["Al", 0.6596, 0.7136, 0.9278], ["O", 0.6822, 0.7865, 0.6376], ["Al", 0.2589, 0.3292, 0.549], ["Si", 0.2, 0.9591, 0.5887], ["Al", 0.3058, 0.4826, 0.791], ["O", 0.9558, 0.4544, 0.4753], ["O", 0.4642, 0.0283, 0.5294], ["O", 0.6843, 0.9609, 0.5362], ["Al", 0.1565, 0.3474, 0.7222], ["Al", 0.4264, 0.9269, 0.6382], ["O", 0.9505, 0.7336, 0.944], ["O", 0.7257, 0.5425, 0.8365], ["O", 0.0499, 0.0554, 0.4698], ["O", 0.334, 0.4922, 0.9451], ["O", 0.8532, 0.1154, 0.8629], ["O", 0.1541, 0.6164, 0.9708], ["O", 0.6958, 0.0778, 0.6395], ["Al", 0.7878, 0.0229, 0.8244], ["O", 0.3841, 0.2299, 0.5757], ["Si", 0.0182, 0.931, 0.7839], ["O", 0.1027, 0.8293, 0.4979], ["O", 0.0104, 0.4337, 0.8258], ["O", 0.1572, 0.1461, 0.9765], ["Si", 0.4018, 0.9254, 0.9258], ["Al", 0.6457, 0.2464, 0.9367], ["O", 0.4274, 0.1255, 0.8468], ["Al", 0.1024, 0.544, 0.85], ["O", 0.8032, 0.3173, 0.6457], ["O", 0.3901, 0.5838, 0.6911], ["O", 0.1807, 0.5758, 0.8044], ["O", 0.8538, 0.9122, 0.4494], ["O", 0.8969, 0.8821, 0.886], ["O", 0.3284, 0.3614, 0.8291], ["O", 0.7456, 0.3614, 0.958], ["O", 0.208, 0.8182, 0.5861], ["O", 0.5977, 0.7543, 0.8834], ["O", 0.5121, 0.8006, 0.53], ["O", 0.9497, 0.0048, 0.5372], ["O", 0.0928, 0.0085, 0.7512], ["Si", 0.4819, 0.2653, 0.6113], ["O", 0.7042, 0.145, 0.8033], ["Si", 0.8316, 0.4517, 0.6565], ["Al", 0.1665, 0.9659, 0.4933], ["Al", 0.1885, 0.1337, 0.9219], ["O", 0.0423, 0.6173, 0.5252], ["O", 0.5426, 0.9288, 0.5986], ["Al", 0.3495, 0.1173, 0.5397], ["O", 0.3021, 0.2742, 0.9219], ["O", 0.6535, 0.9602, 0.8467], ["O", 0.0735, 0.0096, 0.6038], ["O", 0.5095, 0.9706, 0.6812], ["O", 0.5857, 0.6552, 0.9707], ["O", 0.4078, 0.8636, 0.9717], ["Al", 0.5867, 0.1109, 0.6768], ["Si", 0.0747, 0.5474, 0.6701], ["O", 0.7375, 0.8358, 0.9468], ["O", 0.8968, 0.1681, 0.5915], ["O", 0.3593, 0.4391, 0.4574], ["O", 0.0776, 0.9861, 0.8276], ["Al", 0.8582, 0.4687, 0.8427], ["O", 0.8358, 0.3584, 0.8811], ["Si", 0.2107, 0.0868, 0.7414], ["O", 0.4767, 0.1897, 0.6521], ["O", 0.2919, 0.2263, 0.5063], ["Al", 0.3276, 0.4862, 0.6567], ["O", 0.1247, 0.6596, 0.6475], ["O", 0.0278, 0.2081, 0.8007], ["Si", 0.1207, 0.6918, 0.4939], ["O", 0.6145, 0.2634, 0.5932], ["O", 0.291, 0.0169, 0.9337], ["Si", 0.6019, 0.1424, 0.7661], ["O", 0.8089, 0.4791, 0.7038], ["O", 0.0518, 0.0631, 0.9067], ["Si", 0.91, 0.6076, 0.9193], ["Al", 0.2419, 0.7168, 0.6227], ["Al", 0.0387, 0.9383, 0.8767], ["O", 0.4649, 0.8336, 0.4522], ["Al", 0.7488, 0.211, 0.6151], ["Al", 0.1825, 0.7227, 0.7816], ["Al", 0.2518, 0.3274, 0.874], ["O", 0.517, 0.7916, 0.8105], ["O", 0.8816, 0.9628, 0.7891], ["O", 0.153, 0.2894, 0.5834], ["O", 0.7605, 0.1308, 0.9382], ["O", 0.6377, 0.2109, 0.8805], ["O", 0.5244, 0.3506, 0.9343], ["O", 0.8656, 0.5886, 0.7799], ["Si", 0.9401, 0.0251, 0.5863], ["O", 0.4123, 0.5915, 0.7841], ["O", 0.1664, 0.4313, 0.5126], ["Al", 0.2083, 0.5565, 0.9243], ["O", 0.0467, 0.7943, 0.782], ["O", 0.6346, 0.6379, 0.7665], ["O", 0.2547, 0.1399, 0.7877], ["Al", 0.1364, 0.1295, 0.8231], ["O", 0.7602, 0.541, 0.6283], ["Al", 0.8791, 0.3652, 0.9322], ["Al", 0.9042, 0.1071, 0.9194], ["Al", 0.9174, 0.5185, 0.7367], ["Si", 0.7429, 0.6331, 0.7994], ["Si", 0.626, 0.8172, 0.8415], ["Si", 0.545, 0.7566, 0.4844], ["Si", 0.3921, 0.3587, 0.9477], ["Al", 0.6658, 0.6498, 0.6186], ["O", 0.82, 0.1161, 0.4857], ["O", 0.5295, 0.6177, 0.4746], ["O", 0.1741, 0.1972, 0.714], ["O", 0.1, 0.6474, 0.447], ["O", 0.91, 0.9745, 0.9589], ["O", 0.1592, 0.4438, 0.8889], ["Al", 0.2994, 0.5126, 0.5], ["O", 0.3152, 0.5837, 0.6131], ["Si", 0.5494, 0.9309, 0.5479]]}, "definitions": "The barrier for holes is the channel's valence edge less the insulator's, and that for electrons is the insulator's conduction edge less the channel's. By our own rule, the glass's valence edge passes over one filled level for every 20 anions, which in oxides usually puts it 0.2 to 0.7 eV under the highest, and with nitrogen can put it further. Its conduction edge passes over up to as many empty levels that are spread over fewer than ten atoms.", "run_times": ["r²SCAN and HSE06 on the channel's crystal in our DFT code (8 atoms): 85 s on 16 vCPUs (Intel Xeon).", "melt, quench and vibrations of the glass with PET-MAD, 6 runs (116 atoms): 2,317 to 2,415 s each on 4 vCPUs (AMD EPYC).", "r²SCAN relaxation of the glass in our DFT code, 6 runs (116 atoms): 118 to 211 s each on 16 vCPUs (AMD EPYC, Intel Xeon).", "levels of the glass in our DFT code, once with HSE06 and twice with dielectric-dependent PBE0, 6 runs (116 atoms): 167 to 314 s each on 16 vCPUs (AMD EPYC, Intel Xeon).", "melt and quench of the insulator on the channel with PET-MAD, 10 runs (254 atoms): 779 to 1,832 s each on 16 vCPUs (AMD EPYC, Intel Xeon).", "r²SCAN relaxation of the stack in our DFT code, 10 runs (254 atoms): 167 to 515 s each on 16 vCPUs (AMD EPYC, Intel Xeon)."]}